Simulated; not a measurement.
{"formula": "RbOsCl2F6", "space_group": "Pmmn", "property": "effective masses", "method": {"name": "r²SCAN+rVV10 without spin–orbit coupling or phonons, as the bare bands' conductivity masses, averaged over each edge's carriers at 300 K", "program": "The DFT code and BoltzTraP2 26.3.1"}, "notes": ["The layers lie in the ab plane.", "A carrier's mass is the harmonic mean over directions.", "The distance to the next band is the least at one k-point, among the states within 0.1 eV of the edge.", "Spin–orbit coupling on its heavy atoms can change the masses markedly.", "The moments are held in their order, which a real crystal may have lost at 300 K. Another order, even of nearly the same energy, can halve or double a heavy mass.", "Values are capped at 50 mₑ. A heavier mass is only rough, and the interpolation's noise can make it far too light.", "Coordinates of k are in the reciprocal axes of the conventional cell.", "The remaining notes are on the crystal's structure and ground state.", "Without a U, the gap in r²SCAN+rVV10 of a compound with moments on an open d shell can be several times too narrow.", "With spin–orbit coupling a gap in r²SCAN+rVV10 is usually too narrow, so it needn't be nearer the real one than the gap without.", "The magnetic orders were compared without spin–orbit coupling, which is strong on Os, and can change which is lowest.", "r²SCAN+rVV10 can choose the wrong magnetic order, or give one to a crystal that really has none."], "caution": "Some of these results are doubtful; see the notes after them.", "values": {"electron_mass_mₑ": 5.5, "electron_masses_by_direction_mₑ": {"along b": 3.5, "along a": 3.8, "along c": "over 50"}, "electron_mass_within_layers_mₑ": 3.6, "electron_density_of_states_mass_mₑ": 6.3, "effective_density_of_conduction_states_at_300_K_per_cm3": 3.9e+20, "conduction_bottom_at": "zone-boundary point k = (0, 0.5, 0)", "distance_to_the_next_conduction_band_of_its_spin_eV": 0.05, "hole_mass_mₑ": 24, "hole_masses_by_direction_mₑ": {"along a": 15, "along b": 26, "along c": 45}, "hole_mass_within_layers_mₑ": 19, "hole_density_of_states_mass_mₑ": 17, "effective_density_of_valence_states_at_300_K_per_cm3": 1.7e+21, "valence_top_at": "Γ", "distance_to_the_next_valence_band_of_its_spin_eV": 0.0}, "structure": {"origin_choice": 2, "cell": {"a": 6.268, "b": 7.409, "c": 8.414}, "sites": [["Rb", "2a", 0.25, 0.25, 0.0869], ["Os", "2b", 0.25, 0.75, 0.3239], ["Cl", "4e", 0.25, 0.615, 0.7924], ["F", "4e", 0.25, 0.4956, 0.3199], ["F", "4f", 0.5348, 0.25, 0.5238], ["F", "4f", 0.5362, 0.25, 0.8398]], "relaxed_in": "r²SCAN+rVV10", "starting_structure": "a calculated one from the Alexandria database"}, "ground_state": {"method": "r²SCAN+rVV10", "program": "dft", "energy_above_hull_meV_per_atom": 84, "magnetic_order": "antiferromagnetic"}, "notes_on_the_results": {"notes": ["Electrons, whose edge lies at the zone-boundary point k = (0, 0.5, 0): 3.51 mₑ along b, 3.80 along a and 28000 along c, with a harmonic mean of 5.47. Within the layers the mass runs from 3.51 mₑ along b to 3.80 along a, with a harmonic mean of 3.65. Their density-of-states mass, with all bands and valleys, is 6.28 mₑ. At the edge's own wavevector, the next band of its spin lies 0.13 eV higher. Among the states within 0.1 eV of the edge, that vertical distance falls to about 0.05 eV.", "The gap of these bands, 2.00 eV, is well under HSE06's, 3.62, so their edges may be other states than the real ones, or have other shapes.", "The remaining notes are on the crystal's structure and ground state.", "The crystal's relaxation moved far from the starting structure."], "on_the_method": {"known_error": "We have no test on magnets or on bands as narrow as its electrons' and holes', whose masses depend strongly on the functional, and whose real carriers often hop as small polarons."}}, "run_times": {"this_property": ["r²SCAN+rVV10 single point with band energies, 5 runs (20 atoms, 120 k-points, spin-polarised): from 25 s (bands at 1 k-point) to 2.8 min (bands at 320 k-points) on 16 vCPUs, summing to 7.4 min.", "BoltzTraP2, band interpolation and Boltzmann transport (20 atoms, 16 bands, 150 irreducible k-points): 4 s on 4 vCPUs (Intel Xeon).", "Together these used 2.0 vCPU-hours."]}}